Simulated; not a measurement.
{"material": "amorphous SiO₂/largely crystalline HfO₂ with an oxide layer of 50% Ta and 50% Y", "family": "dipole layers between amorphous silica and largely crystalline hafnia", "design": {"dopant": "Y", "codopant": "Ta", "share": 50}, "added_cations_1e14_per_cm2": {"Ta": 3.63, "Y": 3.63}, "method": "Learned potentials made this structure. NEP89 quenched the two films, and PET-MAD relaxed them, and then, with every mass set to 25 u, melted the middle of the stack at 5000 K, held it at 3200 K for 4.5 ps, cooled it to 1400 K in 9 ps and then to 100 K, and relaxed it. r²SCAN at 500 eV (PAW, Γ point, dipole correction) then relaxed it for up to 12 steps, towards 0.12 eV/Å. Atoms tagged 0 stayed where the potentials put them, and those tagged 2 moved as one body. The undoped stacks' and crystalline oxides' values were calculated beforehand in the DFT code, with the same PAW files. A threshold shift is the vacuum step of a blank, which is the same stack with a layer of HfO₂, less this stack's.", "check_against_measurements": "This method missed its check: for six elements, differences between mean shifts were 0.32 V off, where 0.25 was allowed and predicting no change gives 0.44. That supports a large change's direction, and not its size. The other quantities are unchecked. Measured with Y alone, in other stacks: −0.14 V for 0.1 nm of its oxide, and −0.22 V for 0.7 nm (Zheng et al., IEEE Transactions on Electron Devices, 2022).", "limits": "There is no silicon channel, gate metal or fixed charge, and the layer was put at the interface by hand. The potentials have no explicit long-range electrostatics. PET-MAD's energies favour large dipoles more than r²SCAN's do, so it probably exaggerates differences between layers. The slab's free faces can set its gap. The melt's height is fixed by an assumed volume for each oxide, which the added thickness mostly repeats.", "note": "This is one small glass. Its step scatters from glass to glass by 0.6 to 1.2 V, depending on the layer, so only the mean of many is a prediction. A state's shares are as the DFT code divides it among the atoms, and another division would give other shares.", "zero_of_the_shifts": "The blank only adds HfO₂ to HfO₂, which should shift nothing, yet its vacuum step lies 0.26 ± 0.05 V from that of the stack with no layer, for an unknown cause. So the zero of these shifts is unsure by about that much, and those from the blank were mostly more negative than the measured ones. This layer's mean shift is negative from the blank and positive from the stack with no layer, so the calculation doesn't show which way it moves a threshold.", "threshold_shift_of_all_cells_V": {"mean": -0.255, "standard_error": 0.076, "cells": 125, "mean_from_the_stack_with_no_layer": 0.014}, "r2SCAN": {"vacuum_step_hafnia_less_silica_eV": -2.299, "slab_gap_eV": 3.357, "highest_filled_state_shares": {"Si": 0.03, "O": 0.94, "Hf": 0.0, "Ta": 0.0, "Y": 0.02}, "lowest_empty_state_shares": {"Si": 0.01, "O": 0.34, "Hf": 0.12, "Ta": 0.51, "Y": 0.01}, "threshold_shift_V": 0.157, "largest_force_left_eV_per_angstrom": 0.112, "dopants": {"Ta": {"effective_coordination_number": 4.65, "oxygen_bond_angstrom": 1.917, "share_of_its_oxygens_on_Si": 0.18, "share_of_its_oxygens_on_Hf": 0.59}, "Y": {"effective_coordination_number": 4.23, "oxygen_bond_angstrom": 2.199, "share_of_its_oxygens_on_Si": 0.67, "share_of_its_oxygens_on_Hf": 0.07}}, "Si_O_Si_bridges": 42, "oxygens_on_one_Si": 12, "O_O_bonds": 0}, "structure_from_the_learned_potentials": {"cell_angstrom": [10.5, 10.5, 30.0], "elements": "Si Si O O O Si O Si Si O O Si O O Si O O O O O O Si O O Si Si Si Si O O O Si O O O O Si O Si O O O O O Si O O O Si O O Si O Si O O Si O O O Si O Si O O O O O Si O Si O Hf O Hf O O O O O O O O O Hf Hf Hf Hf O O O O O O O Hf Hf Hf O O O O O Hf Hf O O O O Hf O Hf O O O Hf O Hf Hf O Hf O O Hf O O O O Hf Hf Hf O Hf O O O O O Hf O Hf O O O Ta O Ta O Y Y O Y O O O O O O Ta O O Y O O O O Ta O", "tags": "110100111011100001001011010000100110001000000011011111000101111100111011111111111121212121222112112221222221222212122122121212212121112121111222111111111111111111111111", "positions_angstrom": [[9.231, 7.901, 14.403], [5.858, 7.565, 9.799], [6.332, 1.3, 5.422], [4.115, 4.231, 12.175], [5.314, 8.679, 8.629], [4.929, 1.329, 6.275], [2.994, 1.247, 12.196], [7.948, 4.094, 10.806], [1.59, 1.983, 12.488], [9.841, 3.925, 7.149], [8.128, 5.555, 11.367], [6.158, 0.4, 12.399], [2.198, 6.129, 12.871], [1.359, 10.039, 5.668], [8.41, 9.022, 7.616], [3.289, 8.158, 5.849], [5.456, 6.79, 6.645], [9.15, 3.077, 11.299], [3.045, 9.826, 7.861], [9.927, 9.384, 7.187], [4.556, 6.692, 10.243], [8.284, 3.799, 7.61], [4.861, 9.914, 12.369], [7.157, 10.486, 13.611], [10.483, 0.13, 6.314], [8.282, 7.137, 11.6], [7.74, 1.018, 6.196], [6.879, 6.454, 7.34], [4.402, 2.863, 6.356], [0.426, 1.409, 7.184], [0.563, 1.458, 11.322], [3.821, 6.833, 6.628], [3.861, 0.31, 5.585], [5.784, 4.071, 14.113], [10.455, 6.877, 14.642], [8.003, 7.577, 7.011], [0.567, 2.962, 7.575], [3.082, 6.84, 8.106], [10.105, 2.202, 10.264], [7.867, 2.301, 7.183], [8.279, 9.181, 9.208], [9.19, 0.723, 5.442], [6.716, 6.516, 8.959], [3.444, 5.372, 6.001], [4.472, 10.071, 8.635], [1.948, 3.514, 7.001], [6.521, 3.674, 11.403], [4.146, 0.181, 10.07], [2.856, 9.693, 6.231], [8.152, 8.113, 15.626], [9.133, 1.116, 9.556], [3.51, 5.827, 9.32], [6.865, 7.88, 11.048], [5.202, 4.737, 15.501], [8.104, 3.951, 9.202], [0.556, 2.949, 9.193], [3.469, 4.04, 6.951], [9.754, 7.455, 11.067], [7.447, 10.14, 6.978], [7.647, 8.401, 19.265], [5.474, 3.469, 12.618], [5.536, 1.862, 12.77], [2.62, 4.85, 11.966], [8.236, 7.419, 13.209], [3.98, 4.497, 8.456], [5.157, 0.792, 7.809], [2.427, 5.309, 10.404], [7.0, 0.393, 10.985], [3.517, 10.349, 11.526], [7.414, 4.981, 6.915], [8.424, 10.35, 10.338], [9.351, 9.982, 11.583], [7.545, 6.7, 20.459], [0.774, 7.784, 18.997], [7.761, 1.675, 20.406], [2.462, 8.715, 17.029], [4.093, 10.32, 18.834], [1.516, 0.815, 16.225], [5.816, 3.734, 16.701], [9.138, 6.825, 17.825], [5.888, 2.709, 20.837], [9.208, 0.237, 20.014], [2.397, 9.6, 24.57], [5.858, 5.362, 20.693], [2.395, 2.916, 23.044], [2.374, 3.871, 19.293], [5.894, 8.165, 23.05], [9.571, 8.915, 18.936], [4.145, 6.762, 22.564], [4.423, 10.272, 15.502], [9.396, 9.596, 24.575], [7.644, 9.284, 22.757], [2.394, 1.54, 24.517], [9.48, 7.887, 20.891], [0.696, 4.941, 18.693], [4.147, 0.251, 24.142], [2.471, 9.057, 19.236], [9.21, 4.718, 18.328], [2.395, 6.79, 24.519], [0.645, 9.284, 22.754], [0.648, 6.763, 22.563], [6.167, 0.285, 20.177], [0.645, 4.034, 22.752], [5.895, 2.917, 23.044], [7.646, 0.25, 24.143], [2.393, 4.349, 24.571], [7.643, 6.764, 22.564], [3.972, 5.104, 18.875], [4.144, 1.513, 22.56], [7.646, 5.5, 24.143], [0.648, 1.512, 22.559], [9.395, 2.916, 23.044], [9.166, 5.429, 20.266], [5.896, 4.345, 24.573], [5.792, 7.931, 20.905], [4.145, 5.5, 24.145], [7.646, 1.512, 22.56], [5.698, 9.058, 19.137], [0.646, 5.5, 24.142], [9.396, 6.787, 24.517], [0.659, 1.214, 20.503], [4.146, 4.034, 22.756], [6.056, 6.124, 15.735], [9.395, 8.166, 23.048], [4.097, 7.786, 19.018], [4.148, 9.286, 22.753], [9.395, 1.536, 24.513], [9.513, 2.651, 17.126], [2.396, 8.166, 23.047], [4.22, 1.223, 20.367], [0.646, 0.251, 24.14], [2.426, 0.104, 20.686], [4.07, 6.437, 20.494], [9.515, 2.583, 20.951], [5.895, 9.594, 24.578], [2.285, 5.314, 20.732], [9.396, 4.347, 24.571], [2.326, 2.645, 20.913], [5.716, 4.017, 19.116], [6.196, 8.39, 17.235], [0.558, 6.421, 20.447], [5.896, 1.534, 24.511], [7.646, 4.034, 22.754], [5.892, 6.785, 24.519], [2.664, 9.842, 15.617], [0.99, 2.257, 18.761], [7.364, 6.826, 16.905], [0.878, 1.479, 13.821], [6.575, 9.962, 15.649], [2.074, 6.523, 14.962], [6.919, 5.807, 18.568], [0.75, 8.316, 12.287], [2.404, 7.86, 20.934], [8.234, 2.405, 14.624], [7.001, 1.202, 16.816], [0.799, 10.305, 18.814], [8.242, 4.841, 16.53], [9.952, 9.318, 14.051], [7.67, 2.851, 16.265], [7.667, 3.185, 18.894], [2.277, 8.627, 14.278], [9.365, 0.824, 13.3], [3.641, 5.082, 15.525], [9.394, 10.179, 17.223], [4.094, 2.634, 18.961], [2.376, 9.261, 11.414], [0.126, 1.08, 17.401], [1.659, 3.598, 12.35]]}, "structure_after_r2SCAN": {"cell_angstrom": [10.5, 10.5, 30.0], "elements": "Si Si O O O Si O Si Si O O Si O O Si O O O O O O Si O O Si Si Si Si O O O Si O O O O Si O Si O O O O O Si O O O Si O O Si O Si O O Si O O O Si O Si O O O O O Si O Si O Hf O Hf O O O O O O O O O Hf Hf Hf Hf O O O O O O O Hf Hf Hf O O O O O Hf Hf O O O O Hf O Hf O O O Hf O Hf Hf O Hf O O Hf O O O O Hf Hf Hf O Hf O O O O O Hf O Hf O O O Ta O Ta O Y Y O Y O O O O O O Ta O O Y O O O O Ta O", "tags": "110100111011100001001011010000100110001000000011011111000101111100111011111111111121212121222112112221222221222212122122121212212121112121111222111111111111111111111111", "positions_angstrom": [[9.23, 7.779, 14.405], [5.832, 7.549, 9.791], [6.332, 1.3, 5.422], [4.175, 4.061, 12.014], [5.314, 8.679, 8.629], [4.929, 1.329, 6.275], [2.921, 0.987, 12.34], [7.966, 4.009, 10.81], [1.556, 1.845, 12.48], [9.841, 3.925, 7.149], [7.972, 5.47, 11.416], [6.113, 0.223, 12.412], [2.304, 5.937, 12.852], [1.359, 10.039, 5.668], [8.41, 9.022, 7.616], [3.289, 8.158, 5.849], [5.456, 6.79, 6.645], [9.24, 3.082, 11.297], [3.045, 9.826, 7.861], [9.927, 9.384, 7.187], [4.541, 6.668, 10.239], [8.284, 3.799, 7.61], [4.843, 9.712, 12.31], [7.084, 10.292, 13.642], [10.483, 0.13, 6.314], [8.232, 7.049, 11.544], [7.74, 1.018, 6.196], [6.879, 6.454, 7.34], [4.402, 2.863, 6.356], [0.426, 1.409, 7.184], [0.628, 1.348, 11.231], [3.821, 6.833, 6.628], [3.861, 0.31, 5.585], [5.712, 3.883, 14.074], [10.449, 6.761, 14.624], [8.003, 7.577, 7.011], [0.567, 2.962, 7.575], [3.082, 6.84, 8.106], [10.147, 2.169, 10.262], [7.867, 2.301, 7.183], [8.279, 9.181, 9.208], [9.19, 0.723, 5.442], [6.716, 6.516, 8.959], [3.444, 5.372, 6.001], [4.472, 10.071, 8.635], [1.948, 3.514, 7.001], [6.616, 3.406, 11.432], [4.11, 0.152, 10.087], [2.856, 9.693, 6.231], [8.114, 7.848, 15.614], [9.121, 1.101, 9.597], [3.496, 5.815, 9.31], [6.841, 7.853, 11.046], [5.129, 4.515, 15.464], [8.104, 3.951, 9.202], [0.556, 2.949, 9.193], [3.469, 4.04, 6.951], [9.685, 7.318, 10.937], [7.447, 10.14, 6.978], [7.589, 8.21, 19.35], [5.474, 3.276, 12.566], [5.461, 1.671, 12.766], [2.674, 4.695, 11.895], [8.297, 7.373, 13.145], [3.98, 4.497, 8.456], [5.157, 0.792, 7.809], [2.419, 5.238, 10.37], [7.054, 0.304, 11.066], [3.478, 10.185, 11.514], [7.414, 4.981, 6.915], [8.455, 10.309, 10.35], [9.417, 9.886, 11.57], [7.482, 6.471, 20.451], [0.736, 7.52, 18.99], [7.694, 1.426, 20.403], [2.411, 8.549, 17.024], [4.039, 10.082, 18.854], [1.394, 0.601, 16.189], [5.746, 3.513, 16.671], [9.064, 6.624, 17.886], [5.816, 2.464, 20.844], [9.142, 0.036, 19.955], [2.332, 9.328, 24.57], [5.792, 5.119, 20.699], [2.33, 2.644, 23.045], [2.304, 3.623, 19.307], [5.829, 7.893, 23.05], [9.508, 8.627, 18.884], [4.08, 6.489, 22.564], [4.396, 10.073, 15.53], [9.331, 9.324, 24.575], [7.579, 9.011, 22.758], [2.329, 1.268, 24.517], [9.444, 7.638, 20.889], [0.606, 4.684, 18.747], [4.082, -0.022, 24.142], [2.408, 8.817, 19.221], [9.132, 4.471, 18.37], [2.33, 6.518, 24.52], [0.58, 9.011, 22.754], [0.583, 6.49, 22.563], [6.107, 0.05, 20.179], [0.58, 3.761, 22.752], [5.83, 2.645, 23.045], [7.581, -0.023, 24.143], [2.328, 4.076, 24.571], [7.578, 6.491, 22.564], [3.901, 4.863, 18.888], [4.079, 1.24, 22.561], [7.58, 5.228, 24.143], [0.582, 1.239, 22.559], [9.33, 2.644, 23.044], [9.086, 5.188, 20.285], [5.831, 4.072, 24.574], [5.707, 7.679, 20.911], [4.08, 5.228, 24.146], [7.581, 1.24, 22.56], [5.642, 8.813, 19.144], [0.581, 5.227, 24.142], [9.33, 6.515, 24.518], [0.586, 0.952, 20.493], [4.08, 3.762, 22.757], [5.989, 5.897, 15.719], [9.33, 7.894, 23.049], [4.038, 7.544, 19.008], [4.083, 9.014, 22.753], [9.33, 1.264, 24.513], [9.425, 2.402, 17.146], [2.331, 7.894, 23.048], [4.153, 0.981, 20.362], [0.581, -0.022, 24.141], [2.352, -0.148, 20.677], [3.999, 6.199, 20.491], [9.448, 2.336, 20.957], [5.83, 9.322, 24.579], [2.225, 5.057, 20.747], [9.331, 4.074, 24.572], [2.263, 2.389, 20.916], [5.643, 3.79, 19.135], [6.181, 8.145, 17.26], [0.501, 6.17, 20.443], [5.831, 1.262, 24.512], [7.581, 3.762, 22.755], [5.827, 6.513, 24.52], [2.621, 9.671, 15.608], [0.939, 1.996, 18.758], [7.317, 6.568, 16.87], [0.722, 1.45, 13.782], [6.53, 9.728, 15.666], [2.068, 6.351, 14.866], [6.855, 5.595, 18.573], [0.581, 8.349, 12.145], [2.339, 7.603, 20.932], [8.119, 2.231, 14.641], [6.949, 0.971, 16.842], [0.715, 10.043, 18.808], [8.193, 4.626, 16.561], [9.879, 9.248, 14.129], [7.581, 2.63, 16.296], [7.585, 2.962, 18.897], [2.237, 8.498, 14.251], [9.258, 0.712, 13.336], [3.576, 4.862, 15.517], [9.313, 9.908, 17.215], [4.032, 2.393, 18.964], [2.358, 9.079, 11.336], [0.038, 0.821, 17.408], [1.729, 3.442, 12.3]]}, "run_times": ["melt and quench of 2 cells with the learned potential PET-MAD, 64 runs (168 atoms): 2,266 to 6,217 s each on 4 vCPUs (AMD EPYC, Intel Xeon).", "r²SCAN relaxation, 128 runs (168 atoms): 132 to 744 s each on 16 vCPUs (AMD EPYC, Intel Xeon).", "HSE06 single point, 4 runs (168 atoms): 416 to 631 s each on 16 vCPUs (AMD EPYC)."]}